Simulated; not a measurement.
{"formula": "Ba3Zn5In2O11", "space_group": "F-43m", "property": "electronic permittivity and Born charges", "method": {"name": "HSE06 perturbation theory, with the ions held, on the structure from r²SCAN", "program": "dft", "known_error": "In our tests of HSE06 on 19 crystals without moments, the electronic permittivity was typically 2% from the measured one, and at worst 35% too low."}, "notes": ["Those differ slightly, which adds to the error of any difference between the runs, and can by itself fail a check.", "The indices and the reflectance, at normal incidence, hold well below the gap and above the vibrations, and the polarisability is by Clausius and Mossotti's relation.", "Tensors have x along a and y in the plane of a and b, and a Born tensor is that of the atom at its site's listed position, with a row for each direction of the field. An element's sites are numbered in the structure's order.", "The structure's stability wasn't tested in HSE06.", "The remaining notes are on the crystal's structure and ground state.", "The gap of an oxide of Zn, Cd, In or tetravalent Sn in r²SCAN is often half the real one."], "caution": "Some of these results are doubtful; see the notes after them.", "structure": {"cell": {"a": 13.357}, "sites": [["Ba", "24f", 0.2061, 0, 0], ["Zn", "16e", 0.4169, 0.4169, 0.4169], ["Zn", "24g", 0.0818, 0.25, 0.25], ["In", "16e", 0.6651, 0.6651, 0.6651], ["O", "4a", 0, 0, 0], ["O", "4b", 0.5, 0.5, 0.5], ["O", "16e", 0.1584, 0.1584, 0.1584], ["O", "16e", 0.8315, 0.8315, 0.8315], ["O", "48h", 0.1656, 0.1656, 0.5024]], "relaxed_in": "r²SCAN", "starting_structure": "a measured one from the Crystallography Open Database"}, "values": {"electronic_permittivity": 3.87, "refractive_index": 1.97, "principal_refractive_indices": [1.968, 1.968, 1.968], "birefringence": 0.0, "reflectance_below_the_gap": 0.106, "electronic_polarisability_Å3_per_formula_unit": 34.8, "electronic_permittivity_tensor": [[3.87, 0, 0], [0, 3.87, 0], [0, 0, 3.87]], "born_charges_e": [{"site": "Ba", "mean": 2.73, "tensor": [[2.84, 0, 0], [0, 2.67, 0.05], [0, 0.05, 2.67]]}, {"site": "Zn1", "mean": 1.95, "tensor": [[1.95, -0.01, -0.01], [-0.01, 1.95, -0.01], [-0.01, -0.01, 1.95]]}, {"site": "Zn2", "mean": 2.03, "tensor": [[2.05, 0, 0], [0, 2.02, -0.07], [0, -0.07, 2.02]]}, {"site": "In", "mean": 3.24, "tensor": [[3.24, 0.21, 0.21], [0.21, 3.24, 0.21], [0.21, 0.21, 3.24]]}, {"site": "O1", "mean": -2.64}, {"site": "O2", "mean": -2.08}, {"site": "O3", "mean": -2.21, "tensor": [[-2.21, 0.17, 0.17], [0.17, -2.21, 0.17], [0.17, 0.17, -2.21]]}, {"site": "O4", "mean": -2.22, "tensor": [[-2.22, -0.01, -0.01], [-0.01, -2.22, -0.01], [-0.01, -0.01, -2.22]]}, {"site": "O5", "mean": -2.24, "tensor": [[-2.1, -0.05, -0.02], [-0.05, -2.1, -0.02], [0, 0, -2.51]]}]}, "ground_state": {"method": "r²SCAN", "program": "dft", "energy_above_hull_meV_per_atom": 0, "magnetic_order": "none"}, "notes_on_the_results": {"notes": ["The field's k-mesh was a little too coarse. So HSE06's response is corrected by two thirds of the change that r²SCAN shows from that mesh to a converged one, since HSE06's electronic permittivity changed by about that share in our tests. Uncorrected, the mean electronic permittivity is 3.83."]}, "run_times": {"this_property": ["HSE06 single point (42 atoms, 2×2×2 k-mesh): 30 s on 16 vCPUs (AMD EPYC).", "HSE06 DFPT permittivity and Born charges with their ground state (42 atoms, 2×2×2 k-mesh): 8.0 min on 32 vCPUs (AMD EPYC).", "r²SCAN DFPT permittivity and Born charges with their ground state (42 atoms, 2×2×2 k-mesh): 1.7 min on 16 vCPUs (AMD EPYC).", "r²SCAN DFPT permittivity and Born charges with their ground state (42 atoms, 3×3×3 k-mesh, further k-points of its own for the field's response): 5 s on one H100 GPU.", "Together these used 4.8 vCPU-hours and 5 s of an H100."]}}